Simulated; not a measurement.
{"formula": "ZnSeO3·H2O", "space_group": "P2_1/c", "property": "spin–orbit splittings at the band edges", "method": {"name": "r²SCAN with spin–orbit coupling", "program": "dft", "known_error": "In our tests on 11 semiconductors with no atom heavier than tellurium, r²SCAN's split-off energies were typically 5% under the measured ones (in Carrier and Wei, arXiv:cond-mat/0403409), while its gaps are usually too narrow, and its spin splittings have had only one test against measurement (Sakano et al., arXiv:1205.3005)."}, "notes": ["The bands, and so the gap, were made self-consistent with spin–orbit coupling, with no atom moved.", "The crystal has an inversion, which with time reversal keeps every level twofold, so no band's spins are split.", "Coordinates of k are in the reciprocal axes of the conventional cell.", "The remaining notes are on the crystal's structure and ground state.", "The gap in r²SCAN+rVV10 is typically 20 to 30% too narrow, by our tests."], "structure": {"cell": {"a": 4.746, "b": 12.821, "c": 7.254, "beta": 128.81}, "sites": [["Zn", "4e", 0.197, 0.2318, 0.3811], ["H", "4e", 0.2701, 0.6088, 0.9535], ["H", "4e", 0.442, 0.627, 0.2183], ["Se", "4e", 0.3792, 0.598, 0.614], ["O", "4e", 0.0435, 0.6286, 0.6215], ["O", "4e", 0.2663, 0.1764, 0.6677], ["O", "4e", 0.2932, 0.6718, 0.3833], ["O", "4e", 0.4993, 0.1101, 0.3863]], "relaxed_in": "r²SCAN+rVV10", "starting_structure": "a calculated one from the Materials Project"}, "values": {"r²SCAN_gap_without_the_coupling_eV": 4.8, "r²SCAN_gap_with_the_coupling_eV": 4.79, "valence_top_at": "zone-boundary point k = (0.5, 0, 0)", "conduction_bottom_at": "near k = (0.31, 0, −0.75)", "valence_spin_splitting_meV": 0, "valence_spin_splitting_coefficient_α_eV_Å": 0, "conduction_spin_splitting_meV": 0, "conduction_spin_splitting_coefficient_α_eV_Å": 0}, "ground_state": {"method": "r²SCAN+rVV10", "program": "dft", "energy_above_hull_meV_per_atom": 4, "magnetic_order": "none"}, "notes_on_the_results": {"notes": ["Without the coupling, neither edge is a threefold level that lies clear of the other bands, so no split-off energy is given."]}, "run_times": {"this_property": ["r²SCAN single point (32 atoms, 30 k-points): 24 s on 4 vCPUs (AMD EPYC).", "r²SCAN single point (32 atoms, 112 k-points): 17 s on 16 vCPUs (AMD EPYC).", "r²SCAN single point with band energies, 3 runs (32 atoms, 30 k-points): from 11 s (bands at 27 k-points) to 16 s (bands at 99 k-points) on 16 vCPUs (AMD EPYC), summing to 41 s.", "r²SCAN+SOC single point with band energies (32 atoms, 30 k-points, with a search for the band edges over many further k-points): 38 s on 16 vCPUs (AMD EPYC).", "Together these used 27 vCPU-minutes."]}}